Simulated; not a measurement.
{"formula": "Fr2TlCl3", "space_group": "R-3c", "property": "electric field gradients and quadrupole couplings", "method": {"name": "r²SCAN+rVV10", "program": "dft", "known_error": "In our tests on 74 crystals, 83 quadrupole couplings of various elements lay typically 10% from the measured ones, and within 25% four times in five, though small ones can be far off."}, "notes": ["The gradients are for atoms at rest. Vzz is the tensor's principal value of largest size. A coupling is the size of eQVzz/h, for the isotope's tabulated quadrupole moment Q (Stone, IAEA, INDC(NDS)-0833, 2021).", "Spin–orbit coupling is left out, which can move the gradients at and beside Tl. In our tests it moved some heavy elements' by next to nothing, and Bi's in Bi₂Se₃ by over half.", "We haven't compared a gradient at Fr and Tl with measurement, so the known error doesn't cover it.", "The remaining notes are on the crystal's structure and ground state.", "Nearly all the compounds of Fr from which the hull is built are copies of like elements' compounds, so a missing competing phase is likelier than usual.", "Without spin–orbit coupling, the gap in r²SCAN+rVV10 of a halide of Tl or Pb is typically about 10% too narrow.", "With spin–orbit coupling a gap in r²SCAN+rVV10 is usually too narrow, so it needn't be nearer the real one than the gap without."], "values": {"sites": {"Fr": {"Vzz_1e21_V_per_m2": -5.25, "asymmetry": 0.0}, "Tl": {"Vzz_1e21_V_per_m2": -4.31, "asymmetry": 0.0}, "Cl": {"Vzz_1e21_V_per_m2": 3.17, "asymmetry": 0.31, "Vzz_axis": "at 19° to its shortest bond (to Tl)", "isotope": "35Cl", "quadrupole_coupling_size_MHz": 6.25, "highest_NQR_line_MHz": 3.18}}}, "structure": {"cell": {"a": 7.992, "c": 25.463}, "sites": [["Fr", "12c", 0, 0, 0.1727], ["Tl", "6b", 0, 0, 0], ["Cl", "18e", 0.371, 0, 0.25]], "relaxed_in": "r²SCAN+rVV10", "starting_structure": "a guess, made by putting other elements into another crystal's structure, with its cell estimated from like compounds, by learned potentials and a fit to DFT's volumes"}, "ground_state": {"method": "r²SCAN+rVV10", "program": "dft", "energy_above_hull_meV_per_atom": 82, "magnetic_order": "none"}, "notes_on_the_results": {"notes": ["By Löwdin's projections, Cl's p orbital along the axis of Vzz holds 1.84 electrons, and the two across it 1.93 each on average. These counts move charge from anions to cations, so they compare only between sites with like neighbours, and to about 0.03 electron. In our tests an imbalance of under 0.2 electron followed the gradient poorly."]}, "run_times": {"this_property": ["r²SCAN+rVV10 single point with electric field gradients (12 atoms, 108 k-points): 34 s on 4 vCPUs (Intel Xeon).", "r²SCAN+rVV10 single point (12 atoms, 108 k-points): 65 s on 4 vCPUs (Intel Xeon).", "Together these used 6.6 vCPU-minutes."]}}